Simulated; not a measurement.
{"formula": "PbPtPuO6", "space_group": "P-31c", "property": "refractive index and optical absorption", "method": {"name": "r²SCAN by independent particles, moved to HSE06's gap, without excitons, local fields, phonons or spin–orbit coupling", "program": "dft", "known_error": "In our tests on 54 crystals with direct gaps over 1.2 eV, it missed the refractive index measured below the gap by 3% on average, while Abbe numbers were about a quarter too high, and absorption near the edge was often only half the measured."}, "notes": ["If this gap lies between the filled and the empty d levels of Pt, excitations within that shell can absorb light far below it.", "The onsets share the error of HSE06's gap. In our three tests on gaps that end in an empty f level, HSE06 without spin–orbit coupling lay 0 to 1.1 eV above the measured optical gap.", "The remaining notes are on the crystal's structure and ground state.", "Where empty 5f levels set the gap, that in r²SCAN can be far narrower than a hybrid functional's, and we haven't tested it against measurement."], "caution": "Some of these results are doubtful; see the notes after them.", "values": {"refractive_index_at_long_wavelengths": 2.38, "electronic_permittivity": 5.68, "refractive_index_at_589_nm": 2.5, "refractive_index_at_589_nm_by_polarisation": {"across c": 2.56, "along c": 2.39}, "birefringence_at_long_wavelengths": 0.15, "birefringence_at_589_nm": 0.172, "abbe_number": 15, "onset_of_direct_absorption_at_1_per_μm_eV": 2.94, "onset_above_band_gap_eV": 0.06, "onset_of_direct_absorption_at_10_per_μm_eV": 3.73, "direct_absorption_at_589_nm_per_μm": 0, "efficiency_of_an_ideal_solar_cell_0.5_μm_thick_by_direct_absorption_percent": 2.9}, "structure": {"cell": {"a": 5.29, "c": 11.11}, "sites": [["Pb", "2b", 0, 0, 0], ["Pt", "2c", "1/3", "2/3", 0.25], ["Pu", "2d", "2/3", "1/3", 0.25], ["O", "12i", 0.0067, 0.362, 0.1482]], "relaxed_in": "r²SCAN", "starting_structure": "a calculated one from the Alexandria database"}, "ground_state": {"method": "r²SCAN", "program": "dft", "energy_above_hull_meV_per_atom": 182, "magnetic_order": "none"}, "notes_on_the_results": {"notes": ["Every transition is moved up by 1.82 eV, which makes the least direct gap 2.92 eV, as in HSE06. The band gap in HSE06 is 2.87 eV, and without phonons nothing is absorbed between the two.", "The transition across r²SCAN's least direct gap, at M, is forbidden or nearly so: its Kane energy 2|p|²/m is under 0.01 eV. The first transition at that point whose mean Kane energy is 1 eV or more lies 2.40 eV higher.", "The polarisations' onsets lie close together: their spread, from where one reaches 1 per μm to where all do, is 0.02 eV.", "Up to 10 eV, the mean ε₂, smoothed by 0.1 eV, has peaks of 7.7 at 4.6 eV, 7.1 at 6.9 eV, 7.1 at 7.7 eV and 5.4 at 9.3 eV.", "Sunlight (AM1.5G) offers 2.6 mA/cm² above the band gap of 2.87 eV, of which a film 500 nm thick on a mirror, with no reflection at its front, absorbs 1.2. With only the radiative loss of a perfect absorber with that gap, a film's efficiency would be 2.9%. That is as uncertain as the absorption near the edge.", "The shift exceeds the gap that it corrects, so the strength of the absorption near the edge is uncertain. If p, d or f levels of Pb, Pt and Pu form a band edge, spin–orbit coupling mixes them, which can brighten a weak or forbidden transition, though not one that parity forbids. r²SCAN misplaces the f levels of Pu, so the transitions from or to them are unreliable.", "Spin–orbit coupling, which is left out, narrows the least direct gap by 0.38 eV, and may move the onsets by as much. The Abbe number would be lower, with the edge so near to blue light. A solar cell's efficiency could be far from this one."]}, "run_times": {"this_property": ["HSE06 single point with band energies (18 atoms, 75 k-points, bands at 4 k-points): 73 s on 16 vCPUs (AMD EPYC).", "r²SCAN single point with independent-particle optics, 2 runs (18 atoms, 75 k-points): 48 s (1 k-point for the optics, 58 empty bands) and 11 min (91 empty bands, k·p interpolation between the k-points) on 4 vCPUs (Intel Xeon).", "Together these used 68 vCPU-minutes."]}}